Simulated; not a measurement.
{"formula": "Ca2MnRh4Sb3", "space_group": "P-4m2", "property": "magnetic ground state among collinear orders", "method": {"name": "r²SCAN", "program": "dft", "known_error": "On metals of V to Ni other than oxides and halides in our tests, it told rightly whether a magnet has a net moment or is an antiferromagnet in 82 of 96, made strong magnets' net moments 14% too large on average, and gave moments to 13 of 22 that have no magnetic order. Its competing phases and elements may have used any of our builds. Put on one zero, their energies agreed within 0.13 meV per atom in nine of ten, but about one magnetic run in fifty ended in another state."}, "notes": ["The moments are spins alone, and a site's is that within a sphere whose radius is about 0.4 of its atom's shortest bond.", "The values with spin–orbit coupling rest on a further run, with no atom moved and the spins started along c. All the others leave it out.", "Plain r²SCAN's moments in the antiferromagnetic metals that we tested were about right where the measured ones are large, but 1 to 2 μB too high where those are about 2 μB or less. Plain r²SCAN also gives moments, small or large, to many metals that have no magnetic order."], "caution": "Some of these results are doubtful; see the notes after them.", "values": {"magnetic_order": "antiferromagnetic", "kind_of_order_is_decided_in_this_method": true, "net_moment_μB_per_formula_unit": 0.0, "site_moments_μB": {"Mn": [3.91, -3.91]}, "with_spin_orbit": {"sizes_of_spin_moments_μB": {"Mn": 3.91}}, "without_it_on_the_same_k_points": {"sizes_of_spin_moments_μB": {"Mn": 3.91}}, "list_of_orders": [{"order": "the ground state's order (spins opposed in all of the Mn–Mn pairs at 4.27 Å and all at 11.11 Å)", "energy_meV_per_magnetic_atom": -116}, {"order": "spins opposed in all of the Mn–Mn pairs at 4.27 Å and half at 11.11 Å", "energy_meV_per_magnetic_atom": -91}, {"order": "spins opposed in all of the Mn–Mn pairs at 4.27 Å and none at 11.11 Å", "energy_meV_per_magnetic_atom": -76}, {"order": "spins opposed in half of the Mn–Mn pairs at 4.27 Å and none at 11.11 Å", "energy_meV_per_magnetic_atom": -31}, {"order": "parallel spins", "energy_meV_per_magnetic_atom": 0}]}, "structure": {"cell": {"a": 4.319, "c": 10.887}, "sites": [["Ca", "2g", 0, 0.5, 0.2465], ["Mn", "1a", 0, 0, 0], ["Rh", "1c", 0.5, 0.5, 0.5], ["Rh", "1d", 0, 0, 0.5], ["Rh", "2g", 0, 0.5, 0.87], ["Sb", "1b", 0.5, 0.5, 0], ["Sb", "2g", 0, 0.5, 0.6358]], "relaxed_in": "r²SCAN", "starting_structure": "a calculated one from the Alexandria database"}, "ground_state": {"method": "r²SCAN", "program": "dft", "energy_above_hull_meV_per_atom": 39}, "notes_on_the_results": {"notes": ["By their coarse meshes of k-points, the list's energies can be several meV off.", "Spins are opposed in all of the Mn–Mn pairs at 4.32 Å and in none at 6.11 Å. The spins form alternating (111) layers, 2.9 Å apart.", "This is the lowest state found from seven collinear starts. The list's distances and energies, per Mn, are from rougher runs with fewer k-points, on the structure relaxed from parallel spins. With the two compared states relaxed and with the full k-points, this state lies 140 meV per Mn below parallel spins. The list leaves out further states, from −29 up."]}}